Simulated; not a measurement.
{"property": "energy of a planar fault", "host": "InP", "host_structure": "wurtzite", "fault": "inclusion of four cubically stacked layers on (0 0 0 1)", "series": ["The inclusion of four cubically stacked layers on (0 0 0 1) in wurtzite crystals", "Planar faults in wurtzite InP"], "definition": "The energy is the excess over the perfect crystal, for each unit of the fault's area. The energy is the whole inclusion's, with both its faces. A negative energy means that the faulted crystal lies below the perfect one.", "method": "r²SCAN, with plane waves and PAW, in a periodic cell of 32 atoms with no vacuum, and one fault in its 55 Å. The stacking defines the structure, so none was searched for. The atoms and the cell relaxed along the normal, keeping the threefold symmetry. The plane waves faded out smoothly about a cutoff of 360 eV, with Gaussian smearing of 0.01 eV, and energies are taken to zero width. It was relaxed on 7×7×1 (generalised) k-points, and its energy is on 11×11×1 (generalised). The DFT code's search for lower electronic states ran on each final structure, and included magnetic ones. HSE06, PBEsol and LDA repeated it as single points on r²SCAN's structures, at 300, 300 and 300 eV. The structures were scaled by 0.995 for PBEsol and 0.986 for LDA, which brings the pure host to that functional's own volume. HSE06 took the coarser mesh, and its energies add r²SCAN's change from that to the finer one. TASK gave band edges alone. There is no spin–orbit coupling, and no vibration or temperature. Neighbours are listed out to 3.12 Å, or to 1.22 times the nearest one's distance if that is more.", "known_errors": "Against measured intrinsic, I2 and single Shockley faults in 20 semiconductors, the median error was 10% (6 mJ/m²) in r²SCAN, 11% in HSE06, 18% in PBEsol and 29% in LDA. r²SCAN missed by a factor of 1.7 to 4.6 in ZnO, where it was low, and in GaN, InN, BeO, ZnS and ZnSe, where it was high. Other stackings' energies weren't checked. Cells half as long again moved 14 faults' energies by 1.2 mJ/m² (0.5%) on average, and at most by 9 (2.5%).", "fault_energy_mJ_per_m2": {"r2SCAN": -42.2, "HSE06": -36.5, "PBEsol": -42.4, "LDA": -49.5}, "agreement": "The methods agree on the sign. They span 13, or 30% of their mean size.", "band_edges": {"about": "These are one-electron levels of the repeated cell, with no exciton. Each shift is from the perfect crystal's edge, aligned by the atoms' potentials midway between faults, and a narrowing over the gap means that the bands overlap. r²SCAN looked for the edges at the crystal's valleys and along lines of the plane's zone, and the other functionals took its best k-points, which are in the cell's first two reciprocal vectors. A share is a level's within 11 Å of a fault's middle, where 44% of the atoms lie. A level that the fault binds weakly or repels depends on the faults' spacing, and on the field that their steps of potential leave between them. A shift away from the gap comes from the repetition, and a lone fault has none. Against 12 measured falls of an exciton's energy at stacking faults, HSE06's narrowing had a median error of 23% (0.03 eV). It was within 15% for six of seven faults in 4H-SiC and 78% too large for the (4,1) fault, and 31 to 52% too small in GaN, ZnO and GaAs. Other boundaries' levels weren't checked. Cells half as long again moved five narrowings by 0.02 eV (14%) on average, and more than doubled 3C-SiC's, which is polar.", "HSE06": {"perfect_gap_eV": 1.416, "narrowing_eV": 0.027, "last_filled_level": {"shift_eV": -0.005, "share_near_a_fault": 0.26, "k_in_the_plane": [0.0, 0.0]}, "first_empty_level": {"shift_eV": -0.032, "share_near_a_fault": 0.52, "k_in_the_plane": [0.0, 0.0]}}, "r2SCAN": {"perfect_gap_eV": 1.1, "narrowing_eV": 0.027, "last_filled_level": {"shift_eV": -0.005, "share_near_a_fault": 0.27, "k_in_the_plane": [0.0, 0.0]}, "first_empty_level": {"shift_eV": -0.032, "share_near_a_fault": 0.51, "k_in_the_plane": [0.0, 0.0]}}, "TASK": {"perfect_gap_eV": 1.904, "narrowing_eV": 0.037, "last_filled_level": {"shift_eV": -0.003, "share_near_a_fault": 0.3, "k_in_the_plane": [0.0, 0.0]}, "first_empty_level": {"shift_eV": -0.04, "share_near_a_fault": 0.55, "k_in_the_plane": [0.0, 0.0]}}, "agreement_on_the_narrowing": "The methods agree on the sign. They span 0.01, or 33% of their mean size."}, "rise_in_an_electron's_potential_energy_across_the_fault_towards_the_cation_face_eV": {"r2SCAN": -0.055, "HSE06": -0.068, "PBEsol": -0.041, "LDA": -0.029}, "at_the_fault_r2SCAN": {"energy_for_each_cell_of_the_plane_meV": -39.7, "area_of_that_cell_ang2": 15.05, "on_the_coarser_mesh_mJ_per_m2": -41.6, "expansion_along_the_normal_ang": -0.035, "before_relaxing_mJ_per_m2": -41.4, "layers_by_cubic_or_hexagonal_stacking": "hhhhhhcccchhhhhh", "nearest_inequivalent_atoms": [{"element": "P", "height_ang": -3.84, "stacking": "cubic", "neighbours_ang": "4 In at 2.555", "bader_charge_e": -0.98}, {"element": "In", "height_ang": -2.99, "stacking": "cubic", "neighbours_ang": "4 P at 2.555", "bader_charge_e": 0.98}, {"element": "P", "height_ang": -0.43, "stacking": "cubic", "neighbours_ang": "4 In at 2.555", "bader_charge_e": -0.98}, {"element": "In", "height_ang": 0.43, "stacking": "cubic", "neighbours_ang": "4 P at 2.555", "bader_charge_e": 0.98}, {"element": "P", "height_ang": 2.98, "stacking": "cubic", "neighbours_ang": "4 In at 2.555", "bader_charge_e": -0.98}, {"element": "In", "height_ang": 3.84, "stacking": "cubic", "neighbours_ang": "4 P at 2.555", "bader_charge_e": 0.98}]}, "perfect_crystal_r2SCAN": {"space_group": "P6_3mc (186)", "unstrained_cell_to_which_the_indices_refer": {"a_ang": 4.169, "b_ang": 4.169, "c_ang": 6.846, "alpha": 90.0, "beta": 90.0, "gamma": 120.0}, "bulk_modulus_at_fixed_shape_and_sites_GPa": 68, "unstrained_gap_eV": 1.1, "atoms": [{"element": "P", "neighbours_ang": "3 In at 2.556, 1 In at 2.564", "bader_charge_e": -0.98}, {"element": "In", "neighbours_ang": "3 P at 2.556, 1 P at 2.564", "bader_charge_e": 0.98}]}, "structure_r2SCAN": {"space_group": "R3m (160)", "cell_ang": [[4.169, 0.0, 0.0], [2.084, 3.61, 0.0], [-2.084, 1.203, 54.729]], "atoms_ang": ["In 0.000 0.000 0.018", "P 2.084 3.610 2.582", "In 4.169 2.407 3.441", "P 4.169 2.407 6.004", "In 2.084 3.610 6.864", "P 2.084 3.610 9.427", "In 4.169 2.407 10.287", "P 4.169 2.407 12.850", "In 2.084 3.610 13.710", "P 2.084 3.610 16.273", "In 4.169 2.407 17.132", "P 4.169 2.407 19.696", "In 2.084 3.610 20.551", "P 2.084 3.610 23.109", "In 2.084 1.203 23.965", "P 2.084 1.203 26.523", "In 0.000 2.407 27.378", "P 0.000 2.407 29.937", "In 2.084 3.610 30.792", "P 2.084 3.610 33.350", "In 2.084 1.203 34.210", "P 2.084 1.203 36.774", "In 2.084 3.610 37.633", "P 2.084 3.610 40.196", "In 2.084 1.203 41.056", "P 2.084 1.203 43.619", "In 2.084 3.610 44.479", "P 2.084 3.610 47.042", "In 2.084 1.203 47.901", "P 2.084 1.203 50.465", "In 2.084 3.610 51.324", "P 2.084 3.610 53.888"]}, "run_times": ["r²SCAN relaxation of the perfect crystal, in the DFT code (4 atoms): 10 s on 8 vCPUs (AMD EPYC).", "r²SCAN relaxation of a fault, with single points of it and of the perfect crystal, in the DFT code (32 atoms): 117 s on 16 vCPUs (AMD EPYC).", "HSE06 single points on r²SCAN's structures, in the DFT code (32 atoms): 597 s on 16 vCPUs (Intel Xeon).", "PBEsol search for the perfect crystal's volume, in the DFT code (4 atoms): 5 s on 8 vCPUs (AMD EPYC).", "PBEsol single points on r²SCAN's structures, in the DFT code (32 atoms): 70 s on 16 vCPUs (AMD EPYC).", "LDA search for the perfect crystal's volume, in the DFT code (4 atoms): 5 s on 8 vCPUs (AMD EPYC).", "LDA single points on r²SCAN's structures, in the DFT code (32 atoms): 149 s on 16 vCPUs (AMD EPYC).", "TASK single points on r²SCAN's structures, in the DFT code (32 atoms): 124 s on 16 vCPUs (AMD EPYC)."]}